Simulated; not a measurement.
{"formula": "BaFe2Ga9", "space_group": "P6/mmm", "property": "relaxed structure and formation energy", "method": {"name": "r²SCAN", "program": "dft", "known_error": "On magnetic metals in our tests, it missed measured formation enthalpies by 0.08 eV per atom and volumes by 2% on average. Its competing phases and elements may have used any of our builds. Put on one zero, their energies agreed within 0.13 meV per atom in nine of ten, but about one magnetic run in fifty ended in another state."}, "notes": ["A learned potential took the relaxation's first steps, and DFT finished it. No distortion of lower symmetry was looked for, except any that an order of spins or orbitals brings, so the crystal may be unstable against one.", "The hull is built from a list of measured and predicted phases of these elements, in the same method. Most of those were relaxed by a learned potential and then loosely by DFT, which in a few left the potential's cell as it was.", "In our tests the cohesive energies of 22 transition metals missed by 0.4 eV per atom on average, and a compound carries its elements' errors in proportion.", "The states at the Fermi level are averaged over about 0.1 eV.", "A label such as Ga1 counts that element's sites, in the structure's order.", "The formation energy is relative to bcc Ba, ferromagnetic bcc Fe and α-Ga.", "Our list of phases has no other structure of this formula, so none was compared.", "r²SCAN puts the magnetic metals Cr, Fe and Co too low in energy beside many of their compounds, so one that has been made can seem unstable, most of all where that element is among its competing phases. In our tests, the formation energies of CoSb, Co₂P, Zr₂Co, HfCo₂, FeGe, FeSi and Cr₃Si lay about 0.1 to 0.2 eV per atom above measured ones, but those of Pt's alloys with Cr or Fe (CrPt₃, FePt, FePt₃ and Fe₃Pt) lay about as far below.", "r²SCAN can give a metal moments that are too large, or that the real one lacks, and can choose the wrong order."], "caution": "Some of these results are doubtful; see the notes after them.", "values": {"formation_energy_eV_per_atom": -0.225, "energy_above_hull_meV_per_atom": 48, "cohesive_energy_eV_per_atom": 3.3, "band_gap_eV": 0.0, "states_at_fermi_level_per_eV_per_atom": 0.19, "unenhanced_sommerfeld_coefficient_mJ_per_K2_per_mol_of_atoms": 0.45, "density_g_per_cm3": 6.83, "volume_Å3_per_atom": 17.75, "magnetic_order": "antiferromagnetic", "kind_of_order_is_decided_in_this_method": true, "net_moment_μB_per_formula_unit": 0.0, "dimensions_of_bonding": 3, "is_polar": false, "nearest_neighbours_Å": {"Fe–Ga": 2.31, "Ba–Ga": 3.47}, "neighbours": {"Ba": "12 Ga at 3.47 Å and 2 Ba at 3.83 Å", "Fe": "9 Ga (3 at 2.31 and 6 at 2.58 Å) [tricapped trigonal prism]", "Ga1": "2 Fe at 2.31 Å (180° apart) and 8 Ga at 2.83 Å", "Ga2": "2 Fe at 2.58 Å, 8 Ga (4 at 2.83, 2 at 2.90 and 2 at 2.99 Å) and 2 Ba at 3.47 Å"}, "shortest_distances_of_other_pairs_Å": {"Fe–Fe": 3.83}, "lowest_mixture_of_other_formulas": [{"formula": "FeGa3", "space_group": "P4_2/mnm", "share_of_atoms": 0.467, "formation_energy_eV_per_atom": -0.103, "structure_is_from": "the Materials Project"}, {"formula": "BaGa4", "space_group": "I4/mmm", "share_of_atoms": 0.417, "formation_energy_eV_per_atom": -0.509, "structure_is_from": "the Materials Project"}, {"formula": "Fe3Ga4", "space_group": "C2/m", "share_of_atoms": 0.117, "formation_energy_eV_per_atom": -0.113, "structure_is_from": "the Materials Project"}], "energy_above_that_mixture_meV_per_atom": 48}, "structure": {"cell": {"a": 8.011, "c": 3.833}, "sites": [["Ba", "1a", 0, 0, 0], ["Fe", "2c", "1/3", "2/3", 0], ["Ga", "3f", 0.5, 0, 0], ["Ga", "6m", 0.2089, 0.4178, 0.5]], "relaxed_in": "r²SCAN", "before_relaxation": {"source": "a calculated one, made by putting other elements into a structure from the Materials Project or the Crystallography Open Database and relaxing it with the learned potential PET-OMat", "space_group": "P6/mmm", "cell": {"a": 8.022, "c": 3.988}, "sites": [["Ba", "1a", 0, 0, 0], ["Fe", "2c", "1/3", "2/3", 0], ["Ga", "3f", 0.5, 0, 0], ["Ga", "6m", 0.2122, 0.4244, 0.5]]}}, "notes_on_the_results": {"notes": ["The relaxed crystal is itself among the listed phases, one built by analogy with a form of BaFe₂Al₉.", "Against the structure on which the magnetic orders were first compared, the lowest one's relaxation strains the crystal by up to 3.2% and shifts atoms by up to 0.05 Å."]}, "run_times": {"relaxation_and_ground_state": ["The learned potential PET-OMat, first guess at the structure, which DFT may not use (12 atoms): 8 s on 4 vCPUs (AMD EPYC).", "r²SCAN single point, 7 runs (12 atoms): from 12 s (54 k-points, spin-polarised) to 37 s (250 k-points, spin-polarised, light settings) on 4 vCPUs (AMD EPYC), summing to 2.8 min.", "r²SCAN single point, 16 runs (spin-polarised): from 7 s (24 atoms, 5×5×5 k-mesh, light settings) to 30 s (12 atoms, 624 k-points) on 16 vCPUs (AMD EPYC), summing to 5.4 min.", "r²SCAN relaxation, 11 runs (spin-polarised): from 14 s (12 atoms, 250 k-points, 2 steps) to 54 s (24 atoms, 312 k-points, 3 steps) on 16 vCPUs (AMD EPYC), summing to 5.1 min.", "r²SCAN single point with band energies (12 atoms, 468 k-points, bands at 108 k-points, spin-polarised): 29 s on 16 vCPUs (AMD EPYC).", "Together these used 3.1 vCPU-hours."]}}